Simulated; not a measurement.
{"formula": "ThCu2Sn2", "space_group": "P4/nmm", "property": "plasma frequency and Fermi velocity", "method": {"name": "r²SCAN", "program": "The DFT code and BoltzTraP2 26.3.1", "known_error": "In our tests on 28 metals, its plasma frequencies missed the measured ones by 13% in the median and were mostly too high, most of all in the magnets Fe and FeSn, at 1.7 and 2.6 times the measured."}, "notes": ["BoltzTraP2 interpolated the bands from 11265 irreducible k-points. The sums over the Fermi surface are at 300 K, without spin–orbit coupling. The plasma frequency is Drude's, unscreened. All electrons are taken to have one mean free path λ, which isn't calculated. Correlations that make electrons heavier are left out.", "The remaining notes are on the crystal's structure and ground state.", "r²SCAN puts grey tin, the reference for Sn, about 0.1 eV per atom too far below white tin, the metal (against the real difference in Mehl et al., arXiv:2010.07168). So a metal's formation energy can be about 0.1 eV too high for each Sn atom, as our fit to measured intermetallics also finds, with a wide scatter. That changes its energy above the hull only where elemental Sn is a competing phase."], "caution": "The crystal's structure or ground state is in some doubt; see the notes after the results.", "structure": {"origin_choice": 2, "cell": {"a": 4.439, "c": 10.545}, "sites": [["Th", "2c", 0.25, 0.25, 0.2394], ["Cu", "2a", 0.75, 0.25, 0], ["Cu", "2c", 0.25, 0.25, 0.6356], ["Sn", "2b", 0.75, 0.25, 0.5], ["Sn", "2c", 0.25, 0.25, 0.872]], "relaxed_in": "r²SCAN", "starting_structure": "a calculated one from the Materials Project"}, "values": {"plasma_frequency_eV": 3.05, "rms_fermi_velocity_1e5_m_per_s": 5.87, "resistivity_times_mean_free_path_1e-16_ohm_m2": 34.4, "lowest_plasma_frequency_eV": 1.66, "highest_plasma_frequency_eV": 3.54, "resistivity_times_mean_free_path_along_best_axis_1e-16_ohm_m2": 26.6, "resistivity_times_mean_free_path_along_worst_axis_1e-16_ohm_m2": 82.9}, "ground_state": {"method": "r²SCAN", "program": "dft", "energy_above_hull_meV_per_atom": 12, "magnetic_order": "none"}, "notes_on_the_results": {"notes": ["The plasma frequency is 3.54 eV in the ab plane and 1.66 along c, with a root mean square of 3.05. On their own k-mesh, these sums have 0.21 states per eV and atom at the Fermi level.", "The resistivity times λ is 26.6 × 10⁻¹⁶ Ω m² in the ab plane and 82.9 along c, with a harmonic mean of 34.4.", "The remaining notes are on the crystal's structure and ground state.", "Learned potentials relaxed some other structures of this formula and put them higher, and DFT didn't calculate them, so one may still be lower."]}, "run_times": {"this_property": ["r²SCAN single point with band energies (10 atoms, 256 k-points, bands at 50 k-points): 31 s on 4 vCPUs (AMD EPYC).", "r²SCAN single point with band energies, 25 runs (10 atoms, 256 k-points): from 16 s (bands at 105 k-points) to 46 s (bands at 1,126 k-points) on 16 vCPUs (AMD EPYC), summing to 13 min.", "BoltzTraP2, band interpolation and Boltzmann transport, 5 runs (10 atoms): from 3 s (5 bands, 50 irreducible k-points) to 16 s (5 bands, 1,560 irreducible k-points) on 4 vCPUs (Intel Xeon), summing to 32 s.", "BoltzTraP2, band interpolation and Boltzmann transport, 2 runs (10 atoms, 6 bands): 79 s (4,158 irreducible k-points) and 14 min (11,265 irreducible k-points) on 32 vCPUs.", "Together these used 12 vCPU-hours."]}}